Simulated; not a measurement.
{"formula": "V3Ge", "space_group": "Pm-3n", "property": "core-level shift in X-ray photoemission", "of": {"line": "Ge 3d", "reference": "germanium, in space group 227"}, "method": {"name": "r²SCAN without spin–orbit coupling, with a core electron lifted to the Fermi level on one atom in a supercell of 32 atoms, and the valence electrons relaxed (ΔSCF). Our own script subtracts the reference crystal's result", "program": "VASP 6.6.1, with our DFT code and pydefect 0.10.1 for a charged supercell's images", "known_error": "Our only tests on magnets were ten lines of Fe, Co, Ni, NiO, Co₃Sn₂S₂, CuBi₂O₄ and VN (to which r²SCAN gives moments), of which divalent Cu's lay 1.5 eV below the measured one, and the others from 0.7 below to 0.4 above, while in ionic oxides without moments most lines were about 1 eV too high."}, "notes": ["The reference is counted from its valence band's top, so the shift is higher than it would be from its Fermi level, by up to its gap. The reference's hole is corrected for its periodic images, and that is subtracted with it.", "A positive shift is a higher binding energy than the reference's. The initial-state part is from the level's depth in the ground state, and the screening part is positive where the hole is screened less well than in the reference. Satellites, vibrations and surfaces are left out.", "The level's depth is from the crystal's own cell, and the screening part from two runs of the supercell with the same settings, with the hole and without. There the hole's atom is a species of its own, and the others may have softer PAW files.", "The reference was calculated at its measured structure."], "caution": "The crystal's structure or ground state is in some doubt; see the notes after the results.", "structure": {"cell": {"a": 4.736}, "sites": [["V", "6c", 0.25, 0, 0.5], ["Ge", "2a", 0, 0, 0]], "relaxed_in": "r²SCAN", "starting_structure": "a measured one from the Crystallography Open Database"}, "values": {"binding_energy_from_the_fermi_level_eV": 28.15, "binding_energy_shift_eV": -1.21, "initial_state_part_eV": -0.97, "screening_part_eV": -0.24, "counted_from": "the Fermi level", "reference_counted_from": "the valence band's top"}, "ground_state": {"method": "r²SCAN", "program": "our DFT code", "energy_above_hull_meV_per_atom": 0, "magnetic_order": "ferromagnetic", "kind_of_order_is_decided_in_this_method": false}, "notes_on_the_results": {"notes": ["The spins were started in the crystal's ferromagnetic order. The reference, germanium, is calculated with no moments allowed, so any shift includes what the moments themselves do.", "The remaining notes are on the crystal's structure and ground state.", "The magnetic order is undecided, since the lowest states are too close to rank with confidence. DFT often gives a metal weak moments that the real one lacks, so this one's may not be real."]}, "run_times": {"this_property": ["Our DFT code, r²SCAN DFPT permittivity and Born charges with their ground state (2 atoms, 9×9×9 k-mesh, 9×9×9 k-mesh for the density and further k-points of its own for the field's response): 6 s on 4 vCPUs (AMD EPYC).", "pydefect, image-charge correction: 3 s on 4 vCPUs (AMD EPYC).", "Its runs, timed or not, include those on its reference."]}}